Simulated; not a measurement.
{"series": "Ni in place of Co at the grain boundaries of CoSi2 (fluorite)", "what_changes": "the boundary", "about": "These values are gathered from the members' own records, and the series may have further members that aren't given here. A pair of members is compared in the methods that have both. The methods disagree on it if two put it in opposite orders, each by more than any stated margin, and it's otherwise too close to tell if one is within that margin. Signs are counted likewise. A percentage is null where the mean size is within the margin. Agreement between methods doesn't show that they're right.", "quantities": [{"quantity": "segregation energy, in eV: the guest's lowest form at the boundary less its lowest in the bulk, so negative where it's bound", "methods_and_checks": ["r²SCAN relaxations, from a learned potential's search, with the other methods as single points on those structures, scaled to their own lattices. They're at 0 K, with one guest in a small periodic cell. A guest is kept to its named sort of site, in the bulk too, though it may prefer another. In our tests on 6 cases in conducting compounds, twice the area moved the lowest segregation energy by 0.03 eV on average (3% of the mean size, and at most 0.05 eV), and the change in the work of separation by 0.02 eV on average (2% of the mean size, and at most 0.03 eV). Harder searches on other potentials found a form over 0.05 eV lower, in the bulk or at the boundary, in 1 of 20 random cases, and on the faces in 1 of 20. The wider cells were of NiAl, RuAl and TiN, the searches were in those, ZrN and TaN, and neither had a silicide or an antisite. Too few measurements could be compared to pass or fail our segregation energies in conducting compounds. Against the only one, a loosely measured free energy in NiAl, r²SCAN bound the guest too strongly, by 438% of the measured size."], "members": [{"member": "Σ11 (113)[1-10] symmetric tilt boundary", "r²SCAN": 0.12, "PBEsol": 0.1, "RPBE": 0.09}, {"member": "Σ5 (310)[001] symmetric tilt boundary", "r²SCAN": -0.13, "PBEsol": -0.13, "RPBE": -0.14}], "agreement": {"margin": 0.05, "all methods": {"on_each_member's_sign": {"agree": 2, "disagree": 0}, "on_each_pair's_order": {"agree": 1, "disagree": 0}}, "PBEsol against r²SCAN": {"on_each_member's_sign": {"agree": 2, "disagree": 0}, "on_each_pair's_order": {"agree": 1, "disagree": 0}, "mean_difference": -0.01, "mean_absolute_difference_as_percent_of_the_mean_size": 8.0, "mean_absolute_difference_in_changes_between_members_as_percent_of_their_mean_size": 8.0}, "RPBE against r²SCAN": {"on_each_member's_sign": {"agree": 2, "disagree": 0}, "on_each_pair's_order": {"agree": 1, "disagree": 0}, "mean_difference": -0.02, "mean_absolute_difference_as_percent_of_the_mean_size": 16.0, "mean_absolute_difference_in_changes_between_members_as_percent_of_their_mean_size": 8.0}}}, {"quantity": "change in the ideal work of separation, in eV for each guest, when the boundary is parted into two free faces, with the guest in its lowest form on or just under either face", "methods_and_checks": ["r²SCAN relaxations, from a learned potential's search, with the other methods as single points on those structures, scaled to their own lattices. They're at 0 K, with one guest in a small periodic cell. A guest is kept to its named sort of site, in the bulk too, though it may prefer another. In our tests on 6 cases in conducting compounds, twice the area moved the lowest segregation energy by 0.03 eV on average (3% of the mean size, and at most 0.05 eV), and the change in the work of separation by 0.02 eV on average (2% of the mean size, and at most 0.03 eV). Harder searches on other potentials found a form over 0.05 eV lower, in the bulk or at the boundary, in 1 of 20 random cases, and on the faces in 1 of 20. The wider cells were of NiAl, RuAl and TiN, the searches were in those, ZrN and TaN, and neither had a silicide or an antisite. Too few measurements could be compared to pass or fail our changes to cohesion in conducting compounds. r²SCAN had the right sign for 0 of 2 guests that mechanical tests find to strengthen NiAl's boundaries, or for 2 of 2 with the guest left where the cut finds it. No other compound was checked."], "members": [{"member": "Σ11 (113)[1-10] symmetric tilt boundary", "note": "In r²SCAN, on the faces, the cell without the guest is magnetic, which may be an artefact. So its faces are metastable, and the value of a guest that disturbs them is unsure by up to about 0.6 eV.", "r²SCAN": -0.42, "PBEsol": -0.43, "RPBE": -0.4}, {"member": "Σ5 (310)[001] symmetric tilt boundary", "note": "In r²SCAN and RPBE, on the faces, the cell without the guest is magnetic, which may be an artefact. So its faces are metastable, and the value of a guest that disturbs them is unsure by up to about 0.6 eV. ", "r²SCAN": -0.1, "PBEsol": -0.26, "RPBE": -0.24}], "agreement": {"margin": 0.05, "all methods": {"on_each_member's_sign": {"agree": 2, "disagree": 0}, "on_each_pair's_order": {"agree": 1, "disagree": 0}}, "PBEsol against r²SCAN": {"on_each_member's_sign": {"agree": 2, "disagree": 0}, "on_each_pair's_order": {"agree": 1, "disagree": 0}, "mean_difference": -0.085, "mean_absolute_difference_as_percent_of_the_mean_size": 32.7, "mean_absolute_difference_in_changes_between_members_as_percent_of_their_mean_size": 46.9}, "RPBE against r²SCAN": {"on_each_member's_sign": {"agree": 2, "disagree": 0}, "on_each_pair's_order": {"agree": 1, "disagree": 0}, "mean_difference": -0.06, "mean_absolute_difference_as_percent_of_the_mean_size": 30.8, "mean_absolute_difference_in_changes_between_members_as_percent_of_their_mean_size": 50.0}}}]}